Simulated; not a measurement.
{"formula": "Ag3Hf2F14", "space_group": "P-1", "property": "band gap", "method": {"name": "HSE06, without phonons or spin–orbit coupling, but for the values that name the coupling", "program": "dft", "known_error": "We have no test on such magnets, and in our tests on 44 magnetic insulators of 3d metals HSE06 missed the measured gap by 0.7 eV on average."}, "notes": ["Whether the gap is direct is judged in the zone of the magnetic cell, which is twice as large as the crystal's primitive cell and folds its bands.", "That is with the moments along c, and is only an estimate, since a magnet's band edges may be other states in the two methods.", "The remaining notes are on the crystal's structure and ground state.", "r²SCAN can choose the wrong magnetic order, or give one to a crystal that really has none."], "structure": {"cell": {"a": 5.635, "b": 5.688, "c": 9.214, "alpha": 87.82, "beta": 88.52, "gamma": 71.94}, "sites": [["Ag", "1a", 0, 0, 0], ["Ag", "2i", 0.1835, 0.1924, 0.6077], ["Hf", "2i", 0.4052, 0.4063, 0.2138], ["F", "1b", 0, 0, 0.5], ["F", "1e", 0.5, 0.5, 0], ["F", "2i", 0.157, 0.2852, 0.1264], ["F", "2i", 0.1591, 0.5097, 0.3899], ["F", "2i", 0.1722, 0.7639, 0.1728], ["F", "2i", 0.31, 0.8965, 0.8573], ["F", "2i", 0.3582, 0.4214, 0.712], ["F", "2i", 0.4966, 0.8599, 0.6184]], "relaxed_in": "r²SCAN", "starting_structure": "a measured one from the Crystallography Open Database"}, "values": {"band_gap_eV": 2.89, "gap_type": "indirect", "least_direct_gap_eV": 2.95, "band_gap_with_spin_orbit_eV": 2.87, "sizes_of_the_largest_moments_within_atomic_spheres_μB": {"Ag": 0.67}}, "ground_state": {"method": "r²SCAN", "program": "dft", "energy_above_hull_meV_per_atom": 25, "band_gap_eV": 1.0, "band_gap_with_spin_orbit_eV": 0.98, "magnetic_order": "antiferromagnetic"}, "notes_on_the_results": {"notes": ["The gap with spin–orbit coupling is HSE06's, less the 0.02 eV that the coupling takes from the gap in r²SCAN on this structure.", "The remaining notes are on the crystal's structure and ground state.", "The crystal's relaxation began in space group C2/m with 19 atoms in the primitive cell, and didn't keep that symmetry."]}, "run_times": {"this_property": ["HSE06 single point with band energies (38 atoms, 16 k-points, bands at 1 k-point, spin-polarised): 76 s on 32 vCPUs (AMD EPYC)."]}}